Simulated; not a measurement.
{"series": "Guests making the same hops into vacancies of amorphous Ir₄₅Ta₅₅, in which only the guest changes", "guest": "Re", "host": "amorphous Ir₄₅Ta₅₅", "what": "One Re atom on a site of Ir or Ta, hopping into a vacancy of that site's element beside it. A real glass needn't diffuse by vacancies, which can close up, above all when it's warm.", "method": "Plane-wave PAW DFT in our DFT code, in neutral cells at the host's own lattice, with a Gaussian smearing of 0.1 eV and no vibrational terms. r²SCAN relaxed the atoms to about 0.025 eV/Å, and ran climbing-image elastic bands to 0.06, at the one k-point (¼, ¼, ¼) and without the program's default test that a top has only one unstable direction. Its energies are single points with a search for lower electronic states, on a shifted 2×2×2 mesh, with a smooth cutoff centred on 570 eV, and are extrapolated to no smearing. PBEsol and RPBE have the same structures, scaled to the host's volume in that functional, with no relaxation or search of their own, so a very low barrier can come out negative. They start from r²SCAN's state, or for a foreign guest from V to Ni afresh, with a moment on it.", "search": "The learned potential PET-MAD-S 1.6 tried 24 random vacancies, each with up to three of its nearest like atoms. 20 stayed open at both ends of a hop with a barrier, and each took its easiest such hop. r²SCAN ran 12 of them for the host's own atom, and these are among those that it confirmed. So they aren't a fair sample of all its sites, and probably favour that atom over a guest. A guest starts from that atom's band. The potential also relaxed three bowed paths for it, and r²SCAN ran the lowest that went another way, if that was about as low. Other neighbours' hops, and the vacancy's way back round the guest, weren't tried.", "definitions": "The substitution energy is that of exchanging a host atom for the guest, with both elements as reservoirs. It and the binding count from any lower state to which the host relaxed once its atom was put back (host_settled_by_eV). A vacancy's formation energy is against its own element too. The binding is positive where the guest makes the vacancy cheaper to form. The barrier is the path's top over its start. The activation over the host's own atom is the guest's barrier, less that atom's on the same hop and less the binding. An element's reference is its crystal, relaxed in each functional: hexagonal close-packed Re; face-centred cubic Ir; body-centred cubic Ta. A rate is (kT/h) exp(−barrier/kT), with that prefactor assumed, for a guest that is already at the start. It ignores the hop back, and so is no rate of diffusion. Neighbours lie within 0.45 Å of the sum of the two covalent radii. Charges and volumes are Bader's, and are null where the program warned of unstable basins at or beside the guest, and for Be, whose charges proved erratic. Moments are Hirshfeld's, and in a host that is otherwise no magnet a small one on the cell alone may be an artefact. atoms_near lists those within 3.6 Å of the guest, by their x, y and z from it in Å. band is at the one k-point, and gives each image's distance of the guest from its start in Å, and its energy in eV. Of the other bands, an unfinished one was usually stopped as too high, so its top is no saddle, and one to no well ends under 0.05 eV below its top. band's_warnings are the program's own codes. estimated_change_at_a_relaxed_volume_eV comes from the pressures and the bulk modulus, and isn't included in any value.", "lab_check": "This missed its check. In 14 cases in glasses of metals alone, changes between guests in the main method's mean activation over the host's own atom were set against those in measured activation energies of diffusion (Hahn et al., 1987; Dörner and Mehrer, 1991; Sharma et al., 1994; Faupel et al., 2003). They were off by a mean of 0.28 eV, or 99% of their measured size, and 3 of the 6 over 0.3 eV had the right sign. No barrier, binding, substitution energy or vacancy's energy was checked by itself.", "known_errors": "Sites differ, and one guest's barriers in one host scatter by a median 60% of their mean. A missed path leaves a barrier too high. Twice as many bowed paths from another seed moved 48 barriers by a mean of 0.000 eV (0.0% of their mean size). Going from the one k-point to the mesh moved 1309 barriers of voids and vacancies by a mean of 0.05 eV (5% of their mean size), and a 3×3×3 mesh then moved 16 voids' barriers by a mean of 0.02 eV (1% of their mean size). VASP's r²SCAN, on the same structures, differed from 23 barriers by a mean of 0.005 eV (0.5% of their mean size). The test of a top's order left 13 voids' barriers unchanged, 12 of them in metallic glasses. Three more, in trial cells of nitrides, gave no comparison, as the repeat found a lower start. No larger cell was tried.", "the_host": {"cells": "3 periodic cells with no surface, chosen from four or five for a low energy and no strong Bragg peak, though so small a cell can be partly ordered or demixed. Learned potentials quenched them from the melt (NEP89, under 1 GPa, at about 40 and 100 K/ps; PET-MAD-S 1.6 at about 70 K/ps). The learned PET-MAD-S 1.6 annealed each briefly and kept whichever of 630 or more local disturbances, swaps of unlike atoms among them, lowered it, and r²SCAN relaxed it to about zero stress. Such a glass can still settle further, and a deposited film can be more porous, less pure or crystalline.", "atoms_in_a_cell": {"Ir": 45, "Ta": 55}, "in_r²SCAN_without_spin": {"density_g_cm3": 18.39, "one_cell's_rough_bulk_modulus_GPa": 260, "states_at_the_Fermi_level_per_eV_and_atom": 0.63, "mean_Bader_charges_e": {"Ir": -1.43, "Ta": 1.17}}}, "over_the_hops": {"on_Ir_sites": {"substitution_energy_eV": {"count": 2, "mean": {"r²SCAN": 1.01, "PBEsol": 0.92, "RPBE": 0.94}, "r²SCAN's_range": [0.88, 1.13], "r²SCAN's_standard_error": 0.13, "methods'_agreement_beyond_0.05_eV": {"on_each_member's_sign": {"agree": 2, "disagree": 0}, "on_each_pair's_order": {"agree": 1, "disagree": 0}}}, "binding_to_the_vacancy_eV": {"count": 2, "mean": {"r²SCAN": -0.06, "PBEsol": -0.05, "RPBE": -0.06}, "r²SCAN's_range": [-0.09, -0.02], "r²SCAN's_standard_error": 0.04, "methods'_agreement_beyond_0.05_eV": {"on_each_member's_sign": {"agree": 1, "disagree": 0, "too_close_to_tell": 1}, "on_each_pair's_order": {"agree": 0, "disagree": 0, "too_close_to_tell": 1}}}, "barrier_eV": {"count": 2, "mean": {"r²SCAN": 1.0, "PBEsol": 1.09, "RPBE": 0.94}, "r²SCAN's_range": [0.62, 1.39], "r²SCAN's_standard_error": 0.38, "methods'_agreement_beyond_0.05_eV": {"on_each_member's_sign": {"agree": 2, "disagree": 0}, "on_each_pair's_order": {"agree": 1, "disagree": 0}}}, "activation_over_the_host's_own_atom_eV": {"count": 2, "mean": {"r²SCAN": 0.0, "PBEsol": 0.0, "RPBE": 0.03}, "r²SCAN's_range": [-0.1, 0.09], "r²SCAN's_standard_error": 0.1, "methods'_agreement_beyond_0.05_eV": {"on_each_member's_sign": {"agree": 0, "disagree": 0, "too_close_to_tell": 2}, "on_each_pair's_order": {"agree": 1, "disagree": 0}}}}, "on_Ta_sites": {"substitution_energy_eV": {"count": 2, "mean": {"r²SCAN": -0.04, "PBEsol": -0.01, "RPBE": -0.01}, "r²SCAN's_range": [-0.19, 0.11], "r²SCAN's_standard_error": 0.15, "methods'_agreement_beyond_0.05_eV": {"on_each_member's_sign": {"agree": 2, "disagree": 0}, "on_each_pair's_order": {"agree": 1, "disagree": 0}}}, "binding_to_the_vacancy_eV": {"count": 2, "mean": {"r²SCAN": -0.86, "PBEsol": -0.84, "RPBE": -0.81}, "r²SCAN's_range": [-0.97, -0.76], "r²SCAN's_standard_error": 0.11, "methods'_agreement_beyond_0.05_eV": {"on_each_member's_sign": {"agree": 2, "disagree": 0}, "on_each_pair's_order": {"agree": 1, "disagree": 0}}}, "barrier_eV": {"count": 2, "mean": {"r²SCAN": 1.04, "PBEsol": 1.0, "RPBE": 0.98}, "r²SCAN's_range": [0.43, 1.65], "r²SCAN's_standard_error": 0.61, "methods'_agreement_beyond_0.05_eV": {"on_each_member's_sign": {"agree": 2, "disagree": 0}, "on_each_pair's_order": {"agree": 1, "disagree": 0}}}, "activation_over_the_host's_own_atom_eV": {"count": 2, "mean": {"r²SCAN": 1.36, "PBEsol": 1.39, "RPBE": 1.28}, "r²SCAN's_range": [1.1, 1.61], "r²SCAN's_standard_error": 0.25, "methods'_agreement_beyond_0.05_eV": {"on_each_member's_sign": {"agree": 2, "disagree": 0}, "on_each_pair's_order": {"agree": 1, "disagree": 0}}}}}, "hops": [{"hop": 1, "cell": 1, "between_sites_of": "Ta", "barrier_eV": {"r²SCAN": 0.43, "PBEsol": 0.4, "RPBE": 0.39}, "end_over_start_eV": {"r²SCAN": 0.05, "PBEsol": -0.06, "RPBE": 0.08}, "substitution_energy_eV": {"r²SCAN": 0.11, "PBEsol": 0.12, "RPBE": 0.12}, "binding_to_the_vacancy_eV": {"r²SCAN": -0.97, "PBEsol": -0.98, "RPBE": -0.92}, "activation_over_the_host's_own_atom_eV": {"r²SCAN": 1.1, "PBEsol": 1.17, "RPBE": 1.04}, "barrier_of_the_host's_own_atom_eV": {"r²SCAN": 0.3, "PBEsol": 0.21, "RPBE": 0.27}, "vacancy's_formation_energy_with_no_guest_eV": {"r²SCAN": 1.76, "PBEsol": 1.9, "RPBE": 1.63}, "log10_of_the_hop's_rate_per_s": {"100 °C": {"r²SCAN": 7.1, "PBEsol": 7.4, "RPBE": 7.7, "spread": 0.6}, "400 °C": {"r²SCAN": 9.9, "PBEsol": 10.1, "RPBE": 10.3, "spread": 0.4}}, "in_r²SCAN": {"with_no_vacancy": {"distance_from_the_site_Å": 0.0, "neighbours": {"Ir": {"count": 6, "shortest_Å": 2.59, "mean_Å": 2.75}, "Ta": {"count": 6, "shortest_Å": 2.56, "mean_Å": 2.88}}, "charge_e": -0.25, "volume_Å³": 16.4, "moment_μB": 0.0}, "at_the_start": {"neighbours": {"Ir": {"count": 6, "shortest_Å": 2.58, "mean_Å": 2.78}, "Ta": {"count": 5, "shortest_Å": 2.74, "mean_Å": 3.05}}, "charge_e": 0.03, "volume_Å³": 18.5, "moment_μB": 0.0, "atoms_near": "Ir -0.50 1.66 1.91; Ir 1.21 1.72 -1.63; Ta -1.45 -2.24 0.60; Ir -0.27 -0.99 2.55; Ta -2.68 0.37 0.64; Ta 2.65 -0.23 -0.84; Ir -1.29 2.40 -0.71; Ir 1.18 -2.54 -0.82; Ir 2.05 1.94 0.85; Ta 2.37 -0.13 2.30"}, "at_the_top": {"neighbours": {"Ir": {"count": 7, "shortest_Å": 2.71, "mean_Å": 2.96}, "Ta": {"count": 4, "shortest_Å": 2.61, "mean_Å": 2.91}}, "charge_e": -0.03, "volume_Å³": 19.1, "moment_μB": 0.0, "atoms_near": "Ta -2.25 0.57 1.19; Ta -0.85 -2.17 1.25; Ir 1.76 1.85 -0.91; Ir -0.73 2.62 -0.18; Ir 0.13 1.61 2.29; Ir -2.55 -1.25 -0.74; Ir 1.87 -2.32 -0.22; Ta -0.45 -2.66 -1.55; Ir 0.52 -0.93 3.07; Ir -2.50 1.25 -1.73; Ta 3.28 -0.06 -0.24; Ir 0.00 2.06 -2.84"}, "moving_most_across_the_top": "the guest", "at_the_end": {"neighbours": {"Ir": {"count": 7, "shortest_Å": 2.65, "mean_Å": 2.82}, "Ta": {"count": 4, "shortest_Å": 2.79, "mean_Å": 2.98}}, "charge_e": 0.09, "volume_Å³": 18.1, "moment_μB": 0.0}, "jump_Å": 1.6, "neighbours_left_behind": 5, "other_atoms_that_moved_over_1_Å": [], "band": [[0.0, 0.0], [0.2, 0.05], [0.5, 0.24], [0.9, 0.46], [1.4, 0.26], [1.6, 0.12], [1.6, 0.01]], "moved_with_spin": false, "rise_in_the_cell's_pressure_from_start_to_top_GPa": -0.18, "estimated_change_at_a_relaxed_volume_eV": {"barrier": -0.01}}}, {"hop": 2, "cell": 1, "between_sites_of": "Ta", "barrier_eV": {"r²SCAN": 1.65, "PBEsol": 1.6, "RPBE": 1.57}, "end_over_start_eV": {"r²SCAN": 0.62, "PBEsol": 0.62, "RPBE": 0.65}, "substitution_energy_eV": {"r²SCAN": -0.19, "PBEsol": -0.14, "RPBE": -0.14}, "binding_to_the_vacancy_eV": {"r²SCAN": -0.76, "PBEsol": -0.7, "RPBE": -0.7}, "activation_over_the_host's_own_atom_eV": {"r²SCAN": 1.61, "PBEsol": 1.61, "RPBE": 1.52}, "barrier_of_the_host's_own_atom_eV": {"r²SCAN": 0.8, "PBEsol": 0.68, "RPBE": 0.75}, "vacancy's_formation_energy_with_no_guest_eV": {"r²SCAN": 2.48, "PBEsol": 2.58, "RPBE": 2.29}, "log10_of_the_hop's_rate_per_s": {"100 °C": {"r²SCAN": -9.4, "PBEsol": -8.7, "RPBE": -8.3, "spread": 1.1}, "400 °C": {"r²SCAN": 0.8, "PBEsol": 1.2, "RPBE": 1.4, "spread": 0.6}}, "in_r²SCAN": {"with_no_vacancy": {"distance_from_the_site_Å": 0.0, "neighbours": {"Ir": {"count": 4, "shortest_Å": 2.68, "mean_Å": 2.75}, "Ta": {"count": 8, "shortest_Å": 2.66, "mean_Å": 2.86}}, "charge_e": -0.79, "volume_Å³": 18.1, "moment_μB": 0.0}, "at_the_start": {"neighbours": {"Ir": {"count": 4, "shortest_Å": 2.66, "mean_Å": 2.75}, "Ta": {"count": 7, "shortest_Å": 2.64, "mean_Å": 2.9}}, "charge_e": -0.51, "volume_Å³": 19.6, "moment_μB": 0.0, "atoms_near": "Ta -1.90 1.38 -1.19; Ir 2.01 -0.88 -1.50; Ta 0.56 2.62 0.47; Ir -0.60 -1.18 2.38; Ir -1.32 1.55 1.85; Ta 1.77 -1.77 1.16; Ta 2.69 0.95 0.34; Ir -0.50 -0.68 -2.75; Ta 0.99 1.74 -2.29; Ta -2.90 -0.32 1.03; Ta 1.27 0.72 2.84"}, "at_the_top": {"neighbours": {"Ir": {"count": 4, "shortest_Å": 2.66, "mean_Å": 2.94}, "Ta": {"count": 5, "shortest_Å": 2.66, "mean_Å": 2.91}}, "charge_e": -0.39, "volume_Å³": 20.8, "moment_μB": 0.0, "atoms_near": "Ta -2.02 0.78 1.54; Ir 0.27 0.55 -2.59; Ta -2.25 -0.25 -1.43; Ta -0.85 2.44 -0.76; Ir 0.43 -0.08 2.83; Ir 2.61 0.64 -1.00; Ta 2.61 -0.51 1.41; Ir -0.72 -2.01 -2.59; Ir 1.89 -2.88 0.22; Ir -0.34 2.65 2.19; Ta 2.25 -1.68 -2.11"}, "moving_most_across_the_top": "the guest", "at_the_end": {"neighbours": {"Ir": {"count": 5, "shortest_Å": 2.86, "mean_Å": 3.03}, "Ta": {"count": 8, "shortest_Å": 2.61, "mean_Å": 3.1}}, "charge_e": -0.57, "volume_Å³": 20.7, "moment_μB": 0.0}, "jump_Å": 2.87, "neighbours_left_behind": 7, "other_atoms_that_moved_over_1_Å": [], "band": [[0.0, 0.0], [0.0, 0.13], [0.4, 0.72], [1.0, 1.38], [1.5, 1.63], [2.3, 1.22], [2.9, 0.6]], "other_bands'_tops_eV": ["1.63"], "moved_with_spin": false, "rise_in_the_cell's_pressure_from_start_to_top_GPa": -0.37, "estimated_change_at_a_relaxed_volume_eV": {"barrier": -0.03}}}, {"hop": 3, "cell": 2, "between_sites_of": "Ir", "barrier_eV": {"r²SCAN": 1.39, "PBEsol": 1.44, "RPBE": 1.26}, "end_over_start_eV": {"r²SCAN": -0.69, "PBEsol": -0.42, "RPBE": -0.69}, "substitution_energy_eV": {"r²SCAN": 0.88, "PBEsol": 0.82, "RPBE": 0.84}, "binding_to_the_vacancy_eV": {"r²SCAN": -0.02, "PBEsol": -0.04, "RPBE": -0.02}, "activation_over_the_host's_own_atom_eV": {"r²SCAN": 0.09, "PBEsol": 0.04, "RPBE": 0.09}, "barrier_of_the_host's_own_atom_eV": {"r²SCAN": 1.31, "PBEsol": 1.44, "RPBE": 1.19}, "vacancy's_formation_energy_with_no_guest_eV": {"r²SCAN": 3.1, "PBEsol": 3.02, "RPBE": 2.92}, "log10_of_the_hop's_rate_per_s": {"100 °C": {"r²SCAN": -5.8, "PBEsol": -6.6, "RPBE": -4.1, "spread": 2.5}, "400 °C": {"r²SCAN": 2.8, "PBEsol": 2.4, "RPBE": 3.7, "spread": 1.3}}, "in_r²SCAN": {"with_no_vacancy": {"distance_from_the_site_Å": 0.1, "neighbours": {"Ir": {"count": 6, "shortest_Å": 2.67, "mean_Å": 2.82}, "Ta": {"count": 7, "shortest_Å": 2.66, "mean_Å": 2.89}}, "charge_e": -0.53, "volume_Å³": 17.0, "moment_μB": 0.0}, "at_the_start": {"neighbours": {"Ir": {"count": 5, "shortest_Å": 2.69, "mean_Å": 2.82}, "Ta": {"count": 6, "shortest_Å": 2.61, "mean_Å": 2.74}}, "charge_e": -0.77, "volume_Å³": 18.7, "moment_μB": 0.0, "atoms_near": "Ta -0.97 -0.76 -2.30; Ta 2.53 -0.68 0.47; Ir 1.23 2.32 0.60; Ta -2.66 0.51 -0.14; Ir -1.89 -1.93 0.43; Ta 1.16 1.49 -1.99; Ir 0.08 -1.85 2.07; Ta 0.88 0.54 2.65; Ta 0.65 -2.77 -0.50; Ir -1.09 2.59 -0.82; Ir -1.22 1.95 1.88"}, "at_the_top": {"neighbours": {"Ir": {"count": 3, "shortest_Å": 2.96, "mean_Å": 3.07}, "Ta": {"count": 8, "shortest_Å": 2.57, "mean_Å": 2.98}}, "charge_e": -1.03, "volume_Å³": 21.3, "moment_μB": 0.0, "atoms_near": "Ta 1.99 -0.29 1.60; Ta 0.11 -2.53 0.47; Ta -1.94 -0.42 -1.68; Ta 0.27 2.32 -1.19; Ta 2.01 -1.17 -1.47; Ir -2.46 -1.23 1.10; Ir 0.41 2.60 1.43; Ir -0.64 -1.33 2.88; Ta -3.19 1.18 0.73"}, "moving_most_across_the_top": "the guest", "at_the_end": {"neighbours": {"Ir": {"count": 1, "shortest_Å": 2.83, "mean_Å": 2.83}, "Ta": {"count": 9, "shortest_Å": 2.59, "mean_Å": 2.81}}, "charge_e": -1.61, "volume_Å³": 22.4, "moment_μB": 0.0}, "jump_Å": 2.78, "neighbours_left_behind": 7, "other_atoms_that_moved_over_1_Å": ["Ir 1.3"], "band": [[0.0, 0.0], [0.0, 0.07], [0.0, 0.02], [0.1, 0.25], [0.5, 0.77], [1.3, 1.38], [1.9, 1.04], [2.4, 0.6], [2.7, -0.22], [2.8, -0.44], [2.8, -0.64]], "moved_with_spin": false, "rise_in_the_cell's_pressure_from_start_to_top_GPa": 0.49, "estimated_change_at_a_relaxed_volume_eV": {"barrier": 0.02}}}, {"hop": 4, "cell": 3, "between_sites_of": "Ir", "barrier_eV": {"r²SCAN": 0.62, "PBEsol": 0.74, "RPBE": 0.63}, "end_over_start_eV": {"r²SCAN": 0.07, "PBEsol": 0.18, "RPBE": 0.11}, "substitution_energy_eV": {"r²SCAN": 1.13, "PBEsol": 1.03, "RPBE": 1.04}, "binding_to_the_vacancy_eV": {"r²SCAN": -0.09, "PBEsol": -0.06, "RPBE": -0.1}, "activation_over_the_host's_own_atom_eV": {"r²SCAN": -0.1, "PBEsol": -0.04, "RPBE": -0.04}, "barrier_of_the_host's_own_atom_eV": {"r²SCAN": 0.81, "PBEsol": 0.84, "RPBE": 0.77}, "vacancy's_formation_energy_with_no_guest_eV": {"r²SCAN": 2.31, "PBEsol": 2.32, "RPBE": 2.15}, "log10_of_the_hop's_rate_per_s": {"100 °C": {"r²SCAN": 4.5, "PBEsol": 2.9, "RPBE": 4.4, "spread": 1.6}, "400 °C": {"r²SCAN": 8.5, "PBEsol": 7.6, "RPBE": 8.4, "spread": 0.9}}, "in_r²SCAN": {"with_no_vacancy": {"distance_from_the_site_Å": 0.3, "neighbours": {"Ir": {"count": 4, "shortest_Å": 2.59, "mean_Å": 2.75}, "Ta": {"count": 8, "shortest_Å": 2.65, "mean_Å": 2.97}}, "charge_e": -0.6, "volume_Å³": 18.6, "moment_μB": 0.0}, "at_the_start": {"neighbours": {"Ir": {"count": 3, "shortest_Å": 2.6, "mean_Å": 2.78}, "Ta": {"count": 8, "shortest_Å": 2.6, "mean_Å": 2.93}}, "charge_e": -0.76, "volume_Å³": 20.0, "moment_μB": 0.0, "atoms_near": "Ta 1.50 1.39 1.60; Ir -0.45 -0.60 2.49; Ta 0.24 0.93 -2.50; Ir -1.30 -1.25 -2.01; Ta 2.72 -0.62 -0.32; Ta -0.78 -2.68 0.39; Ta -1.33 1.92 1.69; Ta -2.29 1.31 -1.22; Ir 2.04 2.06 -0.92; Ta -0.19 3.33 -0.48; Ta 1.75 -2.27 1.81"}, "at_the_top": {"neighbours": {"Ir": {"count": 3, "shortest_Å": 2.67, "mean_Å": 3.01}, "Ta": {"count": 8, "shortest_Å": 2.5, "mean_Å": 2.94}}, "charge_e": -0.78, "volume_Å³": 20.9, "moment_μB": 0.0, "atoms_near": "Ta 2.40 0.67 0.26; Ta -1.77 -1.45 1.09; Ir -2.10 0.18 -1.63; Ta 1.02 -1.01 2.30; Ta 0.73 -2.96 -0.05; Ta 0.67 2.36 1.94; Ir -1.28 0.77 2.75; Ta -0.54 2.28 -2.08; Ta 1.59 -1.47 -2.33; Ir 1.91 1.31 -2.27; Ta -1.18 -2.32 -2.03; Ir 1.24 3.27 -0.44"}, "moving_most_across_the_top": "the guest", "at_the_end": {"neighbours": {"Ir": {"count": 3, "shortest_Å": 2.7, "mean_Å": 2.94}, "Ta": {"count": 7, "shortest_Å": 2.61, "mean_Å": 2.78}}, "charge_e": -0.88, "volume_Å³": 20.2, "moment_μB": 0.0}, "jump_Å": 2.33, "neighbours_left_behind": 6, "other_atoms_that_moved_over_1_Å": [], "band": [[0.0, 0.0], [0.3, 0.12], [0.7, 0.35], [1.1, 0.49], [1.6, 0.58], [2.2, 0.19], [2.3, 0.11]], "moved_with_spin": false, "rise_in_the_cell's_pressure_from_start_to_top_GPa": 0.39, "estimated_change_at_a_relaxed_volume_eV": {"barrier": 0.02}}}], "run_times": ["r²SCAN relaxations and elastic bands in our DFT code, for a hop into a vacancy, 3 runs (99 atoms): 33 to 50 s each on one H200.", "searches for lower electronic states, and single points in r²SCAN, PBEsol and RPBE, in our DFT code, 6 runs (99 to 100 atoms): 58 to 162 s each on one H200.", "a search for paths on the learned potential PET-MAD-S 1.6, 4 runs (99 atoms): 304 to 686 s each on 4 vCPUs (AMD EPYC, Intel Xeon).", "r²SCAN relaxations and elastic bands in our DFT code, for a hop into a vacancy, 5 runs (99 atoms): 38 to 87 s each on one H100.", "searches for lower electronic states, and single points in r²SCAN, PBEsol and RPBE, in our DFT code, 9 runs (99 to 100 atoms): 60 to 176 s each on one H100.", "r²SCAN relaxations in our DFT code, of a guest on the host's site, 4 runs (100 atoms): 399 to 741 s each on 8 vCPUs (AMD EPYC 9755, Intel Xeon 6975P-C, Intel Xeon Platinum 8488C).", "r²SCAN relaxation of an element's crystal in our DFT code, 3 runs (1 to 2 atoms): 9 to 31 s each on 8 vCPUs (AMD EPYC, AMD EPYC 9755).", "PBEsol relaxation of an element's crystal in our DFT code, 3 runs (1 to 2 atoms): 7 to 16 s each on 8 vCPUs (AMD EPYC, AMD EPYC 9755).", "RPBE relaxation of an element's crystal in our DFT code, 3 runs (1 to 2 atoms): 7 to 20 s each on 8 vCPUs (AMD EPYC, AMD EPYC 9755)."]}